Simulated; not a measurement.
{"formula": "LiDyP4O12", "space_group": "C2/c", "property": "Bader charges", "method": {"name": "r²SCAN, with Bader's analysis of the density", "program": "our DFT code", "known_error": "In our tests on ten compounds of lanthanides with 4f in the core, our DFT code's charge on the lanthanide was 0.03 to 0.08 e higher than VASP's, and no other element's differed by more."}, "notes": ["Sites are numbered by element in the order of the structure's list, and are given only where an element's atoms differ by 0.05 e or more.", "A Bader charge is not an oxidation state: in a salt it's usually smaller, and in an alloy it also counts how the atoms share the space.", "Our own script averages the atoms' charges, and gives any maximum of the density on a bond between two like atoms of a non-metal or metalloid to those atoms.", "The remaining notes are on the crystal's structure and ground state.", "Dy is calculated as trivalent, with its 4f electrons held in the core, so their moment and levels are left out. Its PAW file is pslibrary's, regenerated with an added f projector that was set by agreement with VASP.", "The gap in r²SCAN is usually too narrow, but the 4f levels that are left out, above all Pr's and Tb's, can really lie inside a wide gap, and make the real one narrower still."], "structure": {"cell": {"a": 16.247, "b": 7.015, "c": 9.567, "beta": 126.1}, "sites": [["Li", "4e", 0, 0.207, 0.25], ["Dy", "4e", 0, 0.7037, 0.25], ["P", "8f", 0.1372, 0.052, 0.1595], ["P", "8f", 0.1459, 0.3504, 0.597], ["O", "8f", 0.0647, 0.0028, 0.2025], ["O", "8f", 0.0698, 0.4167, 0.416], ["O", "8f", 0.1128, 0.2165, 0.0428], ["O", "8f", 0.128, 0.3842, 0.7303], ["O", "8f", 0.1563, 0.1257, 0.579], ["O", "8f", 0.2451, 0.0778, 0.3423]], "relaxed_in": "r²SCAN", "starting_structure": "a measured one from the Crystallography Open Database"}, "values": {"mean_charges_e": {"Li": 0.91, "Dy": 2.38, "P": 3.89, "O": -1.57}, "charges_of_unlike_sites_e": {"O1": -1.57, "O2": -1.56, "O3": -1.54, "O4": -1.54, "O5": -1.61, "O6": -1.6}, "mean_basin_volumes_Å3": {"Li": 3.1, "Dy": 13.2, "P": 2.8, "O": 15.9}}, "ground_state": {"method": "r²SCAN", "program": "our DFT code", "energy_above_hull_meV_per_atom": 0, "magnetic_order_without_4f_moments": "none"}, "run_times": {"this_property": ["Our DFT code, r²SCAN single point with Bader charges (36 atoms, 96 k-points): 30 s on 16 vCPUs (AMD EPYC)."]}}